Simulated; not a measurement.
{"formula": "ScZr4N4", "space_group": "I4/m", "property": "relaxed structure and formation energy", "method": {"name": "r²SCAN", "program": "dft", "known_error": "On compounds other than oxides and halides in our tests, it missed measured formation enthalpies by 0.06 eV per atom and volumes by 1.6% on average. Its competing phases and elements may have used one too. Put on one zero, their energies agreed within 0.13 meV per atom in nine of ten, but about one magnetic run in fifty ended in another state."}, "notes": ["A learned potential took the relaxation's first steps, and DFT finished it. No distortion of lower symmetry was looked for, except any that an order of spins or orbitals brings, so the crystal may be unstable against one.", "The hull is built from a list of measured and predicted phases of these elements, in the same method. Most of those were relaxed by a learned potential and then loosely by DFT, which in a few left the potential's cell as it was.", "In our tests the cohesive energies of 22 transition metals missed by 0.4 eV per atom on average, and a compound carries its elements' errors in proportion.", "The states at the Fermi level are averaged over about 0.1 eV.", "The formation energy is relative to hcp Sc (ferromagnetic in r²SCAN, unlike the real metal; the moments lower it by about 40 meV per atom), ω-Zr (lower in r²SCAN than its usual form) and N₂ molecules.", "Our list of phases has no other structure of this formula, so none was compared."], "values": {"formation_energy_eV_per_atom": -1.785, "energy_above_hull_meV_per_atom": 45, "cohesive_energy_eV_per_atom": 6.89, "band_gap_eV": 0.0, "states_at_fermi_level_per_eV_per_atom": 0.37, "unenhanced_sommerfeld_coefficient_mJ_per_K2_per_mol_of_atoms": 0.86, "density_g_per_cm3": 6.41, "volume_Å3_per_atom": 13.4, "magnetic_order": "none", "dimensions_of_bonding": 3, "is_polar": false, "nearest_neighbours_Å": {"Zr–N": 2.19, "Sc–N": 2.29}, "neighbours": {"Sc": "4 N at 2.29 Å and 12 Zr (4 at 3.14 and 8 at 3.32 Å)", "Zr": "5 N at 2.19 to 2.36 Å, 3 Sc (1 at 3.14 and 2 at 3.32 Å) and 9 Zr at 3.17 to 3.40 Å", "N": "5 Zr at 2.19 to 2.36 Å and 1 Sc at 2.29 Å"}, "lowest_mixture_of_other_formulas": [{"formula": "ScZrN2", "space_group": "P4/mmm", "share_of_atoms": 0.444, "formation_energy_eV_per_atom": -2.106, "structure_is_from": "OQMD"}, {"formula": "Zr2N", "space_group": "P4_2/mnm", "share_of_atoms": 0.333, "formation_energy_eV_per_atom": -1.38, "structure_is_from": "the Materials Project"}, {"formula": "ZrN", "space_group": "P6_3/mmc", "share_of_atoms": 0.222, "formation_energy_eV_per_atom": -1.953, "structure_is_from": "our own calculations"}], "energy_above_that_mixture_meV_per_atom": 45}, "structure": {"cell": {"a": 7.266, "c": 4.57}, "sites": [["Sc", "2a", 0, 0, 0], ["Zr", "8h", 0.1879, 0.3891, 0], ["N", "8h", 0.0992, 0.7013, 0]], "relaxed_in": "r²SCAN", "before_relaxation": {"source": "a calculated one from the Alexandria database", "space_group": "I4/m", "cell": {"a": 7.301, "c": 4.609}, "sites": [["Sc", "2a", 0, 0, 0], ["Zr", "8h", 0.1878, 0.3888, 0], ["N", "8h", 0.0989, 0.7019, 0]]}}, "notes_on_the_results": {"notes": ["The ZrN in the mixture lies 16 meV per atom below a measured form, which is in space group Fm-3m (COD 1538058).", "No lower state came from starting with parallel spins."]}, "run_times": {"relaxation_and_ground_state": ["The learned potential PET-MAD, first guess at the structure, which DFT may not use (9 atoms): 10 s on 4 vCPUs (Intel Xeon).", "r²SCAN single point, 5 runs (9 atoms): from 6 s (96 k-points, spin-polarised) to 10 s (768 k-points) on 4 vCPUs, summing to 38 s.", "r²SCAN relaxation (9 atoms, 320 k-points, 6 steps): 37 s on 4 vCPUs (AMD EPYC 7R43).", "r²SCAN single point with band energies (9 atoms, 360 k-points, bands at 282 k-points): 20 s on 4 vCPUs (Intel Xeon 6975P-C).", "Together these used 7.0 vCPU-minutes."]}}